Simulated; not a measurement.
{"fragment": "CH3CH2CH2C", "formula": "C4H7", "face": "CoSi₂(111)", "about": "Part of a network of reactions for the thermal atomic layer deposition of CoSi2 on itself. The slab was cut from the crystal at rev-vdW-DF2's lattice (a = 5.349 Å), and is 10.7 Å thick, with its lowest 50% of atoms held and Si outermost. In rev-vdW-DF2 it had the lowest surface energy of 18 endings of 9 low-index faces that aren't polar, each in its smallest cell, at chemical potentials midway between those of the film's equilibria with its two neighbouring solids. In rev-vdW-DF2's tests of this slab with Cl, CO and an adatom, a finer k-mesh than the energies' moved an energy of adsorption by up to 0.02 eV (1.6%), a wider cell (where the site was the same) by 0.01 eV (1.2%), and more held layers by 0.09 eV (7.5%), where the percentages are of those energies' mean size.", "method": "Plane-wave PAW DFT. rev-vdW-DF2 made the structures and vibrations, from starts that learned potentials proposed, and r²SCAN+rVV10, optB88-vdW and RPBE are single points on those structures. optB88-vdW is close kin to rev-vdW-DF2, so their agreement shows little, and RPBE has no dispersion, so it binds large fragments too weakly. A star marks what is adsorbed. Each fragment is alone in its cell on a clean face, where a film that grows is crowded and rough. Energies are electronic, with no zero-point energy unless they say so. The slab is Co36Si72, with its lowest 54 atoms held, in a cell of 1.12 nm² by 27.5 Å, with a dipole correction. Its k-mesh is 2×2 shifted for structures and 3×3 shifted for energies, which are extrapolated from a Gaussian smearing of 0.2 eV. Each energy had a search for lower electronic states. rev-vdW-DF2's also tested for a magnet, and the other methods have spin only where it found one. Free molecules and solids were relaxed in rev-vdW-DF2 too, in cells and meshes of their own, and each method has one cutoff for them and the slab. Atoms count as bonded within 1.22 times the sum of their covalent radii plus 0.1 Å, and hollows of different stacking aren't told apart. Wavenumbers are with the slab held still, so by the reduced mass the stretch of a bond to one of its atoms is too low, by up to about half where that atom is much the lighter.", "search": "The learned potential PET-MAD relaxed 112 starts, which were made by docking it at random sites. It then tried 64 changes to the lowest. Another learned potential relaxed 144 more starts. DFT relaxed 5 of the proposed structures.", "known_errors": ["Against 9 binding energies of H, O and small molecules on Ru, Rh and Ir, derived from measurements, the mean absolute error was 0.33 eV (29% of the mean size) in rev-vdW-DF2, 0.49 (43%) in r²SCAN+rVV10, 0.33 (29%) in optB88-vdW and 0.29 (25%) in RPBE. In rev-vdW-DF2, all of them were too strong. RPBE's error is mostly that of NH₃ and two alkanes, which it binds too weakly or not at all. In rev-vdW-DF2, 7 differences between them of over 0.2 eV (0.61 on average) were 25% off, and 100% had the right sign. So rev-vdW-DF2 missed our pass mark (0.2 eV and 25%, with differences under 50% off and 85% right in sign). Trends between faces are barely tested. No measured case had a halogen, a precursor or a large ligand, or was on Mo or a compound.", "A random 75 early fragments were searched again, about three times as hard and from another seed. In rev-vdW-DF2 that found a state over 0.1 eV lower (3% of a mean formation energy) in 6 of them, by at most 0.8 eV. The larger ones among them had had about 50 to 65 starts on PET-MAD, where later ones have 112."], "first_starts_that_became_something_else_on_PET-MAD": {"CH3CH2CCH* + H*": 1}, "formation_energy_eV": {"reaction": "4 CH4(g) → CH3CH2CH2C* + 4.5 H2(g)", "rev-vdW-DF2": 3.49, "r²SCAN+rVV10": 3.79, "optB88-vdW": 3.47, "RPBE": 4.58, "range": "1.11 eV, 29% of their mean size (0.32 eV without RPBE)", "signs": "agree"}, "in_rev-vdW-DF2": {"bonded": "C to 1 Co and 1 Si", "bonds_to_the_slab_Å": {"C1–Co(s)": [1.79], "C1–Si(s)": [1.85]}, "own_bonds_Å": {"C1–C2": 1.47, "C2–C5": 1.54, "C5–C8": 1.53}, "bader_charge_e": -0.77, "bader_charges_e": {"C1": -0.92, "C2": 0.04, "C5": 0.06, "C8": 0.02}, "work_function_eV": {"clean": 5.15, "with_it": 4.54}, "d_band_centre_of_the_bonded_atoms_when_clean_eV": -1.26, "largest_move_of_a_slab_atom_Å": 0.23, "wavenumbers_cm-1": "38 60 97 109 205 274 340 367 428 591 754 807 860 1002 1010 1067 1141 1174 1229 1302 1315 1358 1366 1428 1444 1445 2848 2902 2928 2935 2963 2992 3010", "poses_and_their_eV_above_it_on_the_structures_mesh": [["C to 1 Co and 1 Si", 0.0], ["C to 1 Co and 1 Si", 0.02], ["C to 1 Co and 2 Si", 0.19]], "structure_Å": "C1 0.00 0.00 1.15; C2 0.15 0.33 2.58; H3 1.19 0.65 2.80; H4 -0.47 1.24 2.74; C5 -0.29 -0.77 3.55; H6 -1.33 -1.05 3.32; H7 -0.29 -0.36 4.57; C8 0.61 -2.00 3.49; H9 1.66 -1.74 3.72; H10 0.60 -2.45 2.48; H11 0.29 -2.78 4.20; Co(s) 0.73 0.34 -0.45; Si(s) -1.30 -0.85 0.14"}, "run_times": ["a search for a fragment's poses with the learned potential PET-MAD (119 atoms): 723 s on 16 vCPUs (Intel Xeon).", "relaxations with a learned potential, and not DFT (119 atoms): 23 s on one shared H100.", "rev-vdW-DF2 relaxation of a slab, 6 runs (108 to 119 atoms): 32 to 252 s each on 16 vCPUs (AMD EPYC, Intel Xeon).", "rev-vdW-DF2 single point on a slab, with a search for lower electronic states, 3 runs (108 to 119 atoms): 19 to 326 s each on 16 vCPUs (AMD EPYC).", "r²SCAN+rVV10 single point on a slab, with a search for lower electronic states, 2 runs (108 to 119 atoms): 115 to 403 s each on 16 vCPUs (AMD EPYC, Intel Xeon).", "optB88-vdW single point on a slab, with a search for lower electronic states, 2 runs (108 to 119 atoms): 45 to 94 s each on 16 vCPUs (AMD EPYC, Intel Xeon).", "RPBE single point on a slab, with a search for lower electronic states, 2 runs (108 to 119 atoms): 34 to 53 s each on 16 vCPUs (AMD EPYC).", "rev-vdW-DF2 force constants of an adsorbate by finite differences in the DFT code, 2 runs (119 atoms): 471 to 1,175 s each on 16 vCPUs (AMD EPYC, Intel Xeon)."]}